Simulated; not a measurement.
{"formula": "Al2CrS4", "space_group": "P-1", "property": "altermagnetism and spin splitting", "method": {"name": "r²SCAN", "program": "dft", "known_error": "Its classing of a given order agreed with a second analysis for all 137 antiferromagnets in our tests, so it is as sure as the calculated order and structure."}, "notes": ["These values belong to the calculated collinear order, which may well not be the real one, and another order would have others.", "The remaining notes are on the crystal's structure and ground state.", "r²SCAN can choose the wrong magnetic order, or give one to a crystal that really has none."], "caution": "The crystal's structure or ground state is in some doubt; see the notes after the results.", "structure": {"cell": {"a": 3.529, "b": 5.975, "c": 6.686, "alpha": 64.12, "beta": 78.97, "gamma": 88.15}, "sites": [["Al", "2i", 0.2506, 0.2504, 0.4719], ["Cr", "1a", 0, 0, 0], ["S", "2i", 0.1648, 0.8117, 0.7391], ["S", "2i", 0.3313, 0.6956, 0.2869]], "relaxed_in": "r²SCAN", "starting_structure": "a calculated one from the Alexandria database"}, "values": {"is_altermagnet": false, "largest_spin_moment_within_a_sphere_μB": 3.37}, "ground_state": {"method": "r²SCAN", "program": "dft", "energy_above_hull_meV_per_atom": 45, "magnetic_order": "antiferromagnetic"}, "notes_on_the_results": {"notes": ["In the calculated order, spins are opposed in all of the Cr–Cr pairs at 3.53 Å. The real crystal's pattern can be another.", "It isn't an altermagnet, since a translation takes one spin's atoms to the other's, which makes the two spins' bands the same at every k-point. None of the orders that were searched is one.", "The remaining notes are on the crystal's structure and ground state.", "The crystal's relaxation began in space group C2/m with 7 atoms in the primitive cell, and didn't keep that symmetry.", "Another structure of this formula, one from the Materials Project in space group Imma, lies 11 meV per atom below the crystal.", "Against the structure on which the magnetic orders were first compared, the lowest one's relaxation strains the crystal by up to 6.0% and shifts atoms by up to 0.12 Å.", "Without a U, the gap in r²SCAN of a compound with moments on an open d shell can be several times too narrow."]}}